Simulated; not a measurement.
{"formula": "LaTcSiN", "space_group": "P4/nmm", "property": "orbital make-up of the electronic states", "method": {"name": "r²SCAN, with Löwdin's projections of the states", "program": "our DFT code", "known_error": "In our tests on 61 crystals, our DFT code and VASP agreed within 0.05 eV on a centre and 1 point on a share nine times in ten, but another choice of orbitals often changes a share by 10 to 60% of itself, and typically moves a centre by 0.1 eV, or by 0.3 for an early metal's d and 0.7 for a metal's p."}, "notes": ["Our DFT code projects the states on free atoms' orbitals, made orthogonal by Löwdin's method, and our own script averages over energy, so counts and shares are approximate.", "A shell's centre is the mean energy of the middle 80% of its filled states, over all its element's atoms, and its marks are the means around their 10% and 90% points. Its count includes its share of the bonds, so a formally empty shell has one too.", "What a shell has below the lowest energy that is counted, as in the 2s bands of N, O and F, is left out, so its count can be short.", "Energies are from the Fermi level, and states are counted down to −12 eV. A shell may have gaps between its marks, so its centre is a mean and needn't be a level. Weight in a distant band can pull a mark far out, and the centre too.", "Densities of states are of both spins, and are converged to about 5%, except beside narrow peaks and in dips. Those at the Fermi level are averaged over about 0.1 eV, so beside a steep edge they take in its tail.", "The rest of the states lies in shells that aren't named, such as most elements' outer s, or in no orbital, as between the atoms. Most metals' empty p shells aren't projected on, so their neighbours' counts and shares take in part of that weight.", "The d shell of La is wide enough to take in part of the neighbours' states, so its weight in the filled states and at the Fermi level can be too high.", "The f shell of La is empty in the free atom, so its count is mixed in from other states, and its weight in the filled states and at the Fermi level depends much on the projection."], "structure": {"origin_choice": 2, "cell": {"a": 3.934, "c": 8.646}, "sites": [["La", "2c", 0.25, 0.25, 0.3466], ["Tc", "2a", 0.75, 0.25, 0], ["Si", "2c", 0.25, 0.25, 0.8348], ["N", "2c", 0.25, 0.25, 0.6298]], "relaxed_in": "r²SCAN", "starting_structure": "a calculated one from the Alexandria database"}, "values": {"filled_shells": {"La 5d": {"electrons_per_atom": 1.6, "centre_eV": -3.36, "lower_mark_eV": -6.2, "upper_mark_eV": -1.0}, "La 4f": {"electrons_per_atom": 0.2, "centre_eV": -2.59, "lower_mark_eV": -5.2, "upper_mark_eV": -0.8}, "Tc 4d": {"electrons_per_atom": 6.2, "centre_eV": -2.51, "lower_mark_eV": -5.2, "upper_mark_eV": -0.5}, "Si 3p": {"electrons_per_atom": 2.4, "centre_eV": -3.75, "lower_mark_eV": -5.6, "upper_mark_eV": -1.1}, "N 2p": {"electrons_per_atom": 4.1, "centre_eV": -3.73, "lower_mark_eV": -5.5, "upper_mark_eV": -1.9}}, "states_at_the_fermi_level_per_eV_per_atom": 0.38, "mean_states_per_eV_per_atom_in_ranges_from_the_fermi_level": {"−1.5 to 0 eV": 0.39, "−0.3 to 0 eV": 0.52, "0 to 0.3 eV": 0.38, "0 to 1.5 eV": 0.55}, "shares_at_the_fermi_level_percent": {"Tc 4d": 69, "La 5d": 14, "Si 3p": 4, "N 2p": 2, "La 4f": 2, "the rest": 8}, "states_at_the_fermi_level_per_eV_per_atom_of_its_element": {"La 5d": 0.21, "La 4f": 0.034, "Tc 4d": 1.07, "Si 3p": 0.069, "N 2p": 0.037}}, "ground_state": {"method": "r²SCAN", "program": "our DFT code", "energy_above_hull_meV_per_atom": 0, "magnetic_order": "none"}, "notes_on_the_results": {"notes": ["Within 1.5 eV of the Fermi level the density of states, per eV and atom and averaged over about 0.1 eV, is highest (0.81) at +0.85 eV. It stays above half of that from +0.23 to +1.33 eV. Within 1.5 eV of the Fermi level it is lowest (0.25) at the upper end of that range."]}, "run_times": {"this_property": ["Our DFT code, r²SCAN single point with density of states (8 atoms, 324 k-points, 2,312-point k-mesh for the density of states): 16 s on 16 vCPUs (Intel Xeon)."]}}